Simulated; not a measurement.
{"formula": "MgPTe3", "space_group": "C2/m", "property": "electric field gradients and quadrupole couplings", "method": {"name": "r²SCAN+rVV10", "program": "dft", "known_error": "In our tests on 74 crystals, 83 quadrupole couplings of various elements lay typically 10% from the measured ones, and within 25% four times in five, though small ones can be far off."}, "notes": ["The gradients are for atoms at rest. Vzz is the tensor's principal value of largest size. A coupling is the size of eQVzz/h, for the isotope's tabulated quadrupole moment Q (Stone, IAEA, INDC(NDS)-0833, 2021). A site's number counts its element's sites in the structure's order.", "Spin–orbit coupling is left out, which can move the gradients at and beside Te. In our tests it moved some heavy elements' by next to nothing, and Bi's in Bi₂Se₃ by over half.", "The remaining notes are on the crystal's structure and ground state.", "Without spin–orbit coupling, a narrow gap in r²SCAN+rVV10 of a compound of Sb, Te, Hg or Tl can be too wide as well as too narrow."], "structure": {"cell": {"a": 6.957, "b": 12.052, "c": 7.622, "beta": 107.27}, "sites": [["Mg", "4g", 0, 0.1668, 0], ["P", "4i", 0.4499, 0, 0.8452], ["Te", "4i", 0.2465, 0, 0.2532], ["Te", "8j", 0.2501, 0.3322, 0.2536]], "relaxed_in": "r²SCAN+rVV10", "starting_structure": "a guess, made by putting other elements into another crystal's structure, and relaxing or resizing it with learned potentials"}, "values": {"sites": {"Mg": {"Vzz_1e21_V_per_m2": -0.176, "asymmetry": 0.09, "Vzz_axis": "at 50° to its shortest bond (to Te)", "isotope": "25Mg", "quadrupole_coupling_size_MHz": 0.848, "highest_NQR_line_MHz": 0.254}, "P": {"Vzz_1e21_V_per_m2": 1.57, "asymmetry": 0.0}, "Te1": {"Vzz_1e21_V_per_m2": 79.4, "asymmetry": 0.02}, "Te2": {"Vzz_1e21_V_per_m2": 79.5, "asymmetry": 0.02}}}, "ground_state": {"method": "r²SCAN+rVV10", "program": "dft", "energy_above_hull_meV_per_atom": 52, "magnetic_order": "none"}, "run_times": {"this_property": ["r²SCAN+rVV10 single point with electric field gradients (10 atoms, 135 k-points): 10 s on 16 vCPUs (AMD EPYC)."]}}